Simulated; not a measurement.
{"formula": "CsInCl3", "space_group": "I4/m", "property": "relaxed structure and ground state", "method": {"name": "rVV10", "program": "VASP 6.6.1", "in_general": "The crystal is relaxed with density functional theory in VASP, a plane-wave PAW code, using rVV10, a nonlocal van der Waals functional, with spin. DFT starts from a learned potential's guess (PET-MAD or PET-OMat) where that lies near the starting structure, and from the starting structure too where the guess goes far. A few collinear magnetic orders are tried wherever a moment survives, and the relaxation keeps the starting symmetry unless such an order lowers it. All this is at 0 K, for perfectly ordered crystals, without zero-point energy, spin–orbit coupling or a Hubbard U. VASP gives the energies, forces and stresses, and our own optimiser moves the atoms and the cell, with the stress corrected for the finite cutoff."}, "values": {"volume_Å3_per_atom": 31.84, "density_g_per_cm3": 3.69, "formation_energy_eV_per_atom": -1.674, "band_gap_eV": 1.65, "least_direct_gap_eV": 1.75, "magnetic_order": "none"}, "structure": {"cell": {"a": 16.964, "c": 11.064}, "sites": [["Cs", "4d", 0, 0.5, 0.25], ["Cs", "16i", 0.1095, 0.2119, 0.2197], ["In", "2a", 0, 0, 0], ["In", "2b", 0, 0, 0.5], ["In", "8h", 0.0911, 0.6923, 0], ["In", "8h", 0.2471, 0.4159, 0], ["Cl", "4e", 0, 0, 0.269], ["Cl", "8h", 0.0478, 0.837, 0], ["Cl", "8h", 0.0535, 0.3519, 0], ["Cl", "8h", 0.1348, 0.5506, 0], ["Cl", "8h", 0.2361, 0.7402, 0], ["Cl", "8h", 0.3623, 0.5646, 0], ["Cl", "16i", 0.0932, 0.6987, 0.235]], "relaxed_in": "rVV10", "starting_structure": "a calculated one from the Open Quantum Materials Database", "before_relaxation": {"space_group": "I4/m", "cell": {"a": 17.144, "c": 11.125}, "sites": [["Cs", "4d", 0, 0.5, 0.25], ["Cs", "16i", 0.1081, 0.2121, 0.2206], ["In", "2a", 0, 0, 0], ["In", "2b", 0, 0, 0.5], ["In", "8h", 0.0928, 0.6943, 0], ["In", "8h", 0.244, 0.4163, 0], ["Cl", "4e", 0, 0, 0.2711], ["Cl", "8h", 0.0482, 0.8363, 0], ["Cl", "8h", 0.0486, 0.351, 0], ["Cl", "8h", 0.1374, 0.5544, 0], ["Cl", "8h", 0.2351, 0.7421, 0], ["Cl", "8h", 0.3642, 0.5626, 0], ["Cl", "16i", 0.0942, 0.6995, 0.2325]]}}, "notes_on_the_results": {"notes": ["Relaxed CsInCl₃: space group I4/m, 50 atoms in the primitive cell, 31.84 Å³ per atom, 3.69 g/cm³", "Neighbours: Cs1 has 12 Cl (4 at 3.69, 4 at 3.73 and 4 at 3.85 Å) [CsCl₁₂ cuboctahedron]. Cs2 has 11 Cl at 3.43 to 4.17 Å. In1 has 6 Cl (4 at 2.88 and 2 at 2.98 Å) [InCl₆ octahedron]. In2 and In3 have 6 Cl at 2.52 to 2.60 Å [InCl₆ octahedron]. In4 has 7 Cl at 2.97 to 3.46 Å [distorted InCl₇ pentagonal bipyramid]. Cl1, Cl2 and Cl7 have 2 In (1 at 2.56 to 2.60 and 1 at 2.88 to 3.05 Å) (166 to 180° apart) and 4 Cs at 3.67 to 4.08 Å. Cl3 has 2 In at 2.57 and 3.46 Å and 4 Cs (2 at 3.53 and 2 at 3.85 Å). Cl4 has 2 In at 2.52 and 2.97 Å (157° apart) and 4 Cs (2 at 3.69 and 2 at 4.17 Å). Cl5 has 2 In at 2.59 and 3.06 Å (166° apart) and 4 Cs (2 at 3.55 and 2 at 3.91 Å). Cl6 has 3 In (1 at 2.58, 1 at 3.19 and 1 at 3.32 Å) and 2 Cs at 3.43 Å.", "Formation energy: −1.674 eV per atom, from bcc Cs (space group Im-3m), fcc In (space group Fm-3m, not its usual form) and Cl₂ molecules.", "Magnetism: no moments survive from a start with parallel spins.", "Band gap (rVV10): 1.65 eV, indirect, from the zone-boundary point k = (0.5, 0.5, 0) to the zone-boundary point k = (0.5, 0, 0.5). The least direct gap is 1.75 eV, at the zone-boundary point k = (0.5, 0, 0.5). Here k is in the reciprocal axes of the conventional cell."]}, "run_times": {"this_calculation": ["The learned potential PET-MAD, first guess at the structure, which DFT may not use (50 atoms): 18 s on 4 vCPUs (AMD EPYC).", "VASP, rVV10 single point (50 atoms, 4 k-points, spin-polarised, light settings): 20 min on 32 vCPUs (Intel Xeon).", "The learned potential PET-OMat, finite-difference Hessian to precondition DFT's relaxation, 2 runs (50 atoms): 12 to 13 s each on 4 vCPUs (Intel Xeon).", "VASP, rVV10 relaxation, 2 runs (50 atoms): 45 min (3×3×3 k-mesh, 3 steps) and 63 min (4 k-points, 7 steps) on 32 vCPUs.", "VASP, rVV10 single point with band energies (50 atoms, 2×2×2 k-mesh, bands at 73 k-points): 1.9 h on 32 vCPUs (AMD EPYC).", "Together these used 129 vCPU-hours."]}}